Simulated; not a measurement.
{"formula": "Na2(SH)(SeH)", "space_group": "Pmc2_1", "property": "relaxed structure and formation energy", "method": {"name": "r²SCAN", "program": "dft", "known_error": "On compounds other than oxides and halides in our tests, it missed measured formation enthalpies by 0.06 eV per atom and volumes by 1.6% on average. Its competing phases and elements may have used any of our builds. Put on one zero, their energies agreed within 0.13 meV per atom in nine of ten, but about one magnetic run in fifty ended in another state."}, "notes": ["A learned potential took the relaxation's first steps, and DFT finished it. No distortion of lower symmetry was looked for, except any that an order of spins or orbitals brings, so the crystal may be unstable against one.", "The hull is built from a list of measured and predicted phases of these elements, in the same method. Most of those were relaxed by a learned potential and then loosely by DFT, which in a few left the potential's cell as it was.", "The formation energy leaves out zero-point energy, which matters with so much hydrogen.", "A label such as H1 counts that element's sites, in the structure's order.", "Our list of phases has no other structure of this formula, so none was compared.", "The gap in r²SCAN is typically 20 to 30% too narrow, by our tests."], "structure": {"cell": {"a": 7.401, "b": 4.289, "c": 8.915}, "sites": [["Na", "4c", 0.2557, 0.005, 0], ["H", "2a", 0, 0.3744, 0.2532], ["H", "2b", 0.5, 0.4928, 0.3361], ["Se", "2a", 0, 0.0322, 0.2497], ["S", "2b", 0.5, 0.4951, 0.487]], "relaxed_in": "r²SCAN", "before_relaxation": {"source": "a calculated one, made by putting other elements into a structure from the Materials Project or the Crystallography Open Database and relaxing it with the learned potential PET-OMat", "space_group": "Pmc2_1", "cell": {"a": 7.455, "b": 4.336, "c": 9.082}, "sites": [["Na", "4c", 0.2559, 0.0026, 0], ["H", "2a", 0, 0.3641, 0.2571], ["H", "2b", 0.5, 0.4924, 0.3362], ["Se", "2a", 0, 0.0222, 0.2498], ["S", "2b", 0.5, 0.4976, 0.4852]]}}, "values": {"formation_energy_eV_per_atom": -0.752, "energy_above_hull_meV_per_atom": 7, "cohesive_energy_eV_per_atom": 2.8, "band_gap_eV": 3.25, "gap_is_direct": false, "least_direct_gap_eV": 3.44, "density_g_per_cm3": 1.87, "volume_Å3_per_atom": 23.58, "magnetic_order": "none", "dimensions_of_bonding": 3, "is_polar": true, "nearest_neighbours_Å": {"H–S": 1.35, "H–Se": 1.47, "Na–S": 2.81}, "neighbours": {"Na": "2 S at 2.81 Å and 2 Se at 2.92 and 2.93 Å [NaS₂Se₂ tetrahedron, angles 99 to 119°]", "H1": "1 Se at 1.47 Å, facing 1 Se at 2.82 Å (Se–H···Se 178°)", "H2": "1 S at 1.35 Å, facing 1 S at 3.11 Å (S–H···S 179°, beyond van der Waals contact)", "Se": "1 H at 1.47 Å and 4 Na (2 at 2.92 and 2 at 2.93 Å)", "S": "1 H at 1.35 Å and 4 Na at 2.81 Å"}, "shortest_distances_of_other_pairs_Å": {"Na–Na": 3.62}, "lowest_mixture_of_other_formulas": [{"formula": "NaSH", "space_group": "P2_1/m", "share_of_atoms": 0.5, "formation_energy_eV_per_atom": -0.812, "structure_is_from": "the Materials Project"}, {"formula": "NaSeH", "space_group": "P2_1/m", "share_of_atoms": 0.5, "formation_energy_eV_per_atom": -0.707, "structure_is_by_analogy": true}], "energy_above_that_mixture_meV_per_atom": 7}, "notes_on_the_results": {"notes": ["Through its 2 Se and 2 S, Na shares edges with 2 Na, and corners with 8 Na (Na–S/Se–Na 99 to 175°).", "The formation energy is relative to bcc Na, H₂ molecules, trigonal Se and orthorhombic S₈.", "No moments survive from a start with parallel spins.", "The band gap is indirect, from the zone-boundary point k = (0.5, 0.5, 0) to Γ. The least direct gap lies at Γ. Here k is in the reciprocal axes of the conventional cell."]}, "run_times": {"relaxation_and_ground_state": ["r²SCAN single point, 2 runs (12 atoms): 22 s (144 k-points) and 29 s (32 k-points, spin-polarised) on 4 vCPUs (Intel Xeon).", "r²SCAN relaxation (12 atoms, 32 k-points, 5 steps): 29 s on 4 vCPUs (Intel Xeon Platinum 8488C).", "r²SCAN single point with band energies, 2 runs (12 atoms, 32 k-points): 17 s (bands at 18 k-points) and 33 s (bands at 69 k-points) on 4 vCPUs (Intel Xeon 6975P-C).", "Together these used 8.7 vCPU-minutes."]}}